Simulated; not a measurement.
{"formula": "BeO", "space_group": "P6_3mc", "property": "the optical frequencies, with the atoms that move in each", "method": {"name": "lattice dynamics at Γ, starting from the crystal as relaxed in r²SCAN+D3", "program": "our DFT code", "run_in": "r²SCAN+D3", "as_run": ["Our DFT code calculated the vibrations at Γ by perturbation theory in r²SCAN+D3, for the relaxed crystal."], "in_general": "The harmonic frequencies at the zone centre of the primitive cell are calculated in the ground state's own method and magnetic order, for a metal or an insulator. They leave out the longitudinal shift, anharmonicity and the rest of the zone, so they can't show that a crystal is stable. Against 15 or more crystals' measurements, r²SCAN's and HSE06's highest frequency was typically 2 or 3% off, more if soft. Our DFT code gives the force constants, or VASP the forces on displaced atoms, from which our own scripts take them. The scripts impose the crystal's symmetry and the acoustic sum rule, and find the modes."}, "notes": ["Our DFT code calculated the vibrations at Γ by perturbation theory in r²SCAN+D3, for the relaxed crystal."], "values": {"lowest_optical_vibration_at_Γ_in_cm⁻¹": 341, "highest_vibration_at_Γ_without_the_longitudinal_shift_in_cm⁻¹": 905}, "structure": {"cell": {"a": 2.681, "c": 4.354}, "sites": [["Be", "2b", "1/3", "2/3", 0], ["O", "2b", "1/3", "2/3", 0.3776]], "relaxed_in": "r²SCAN+D3", "starting_structure": "a measured one from the Crystallography Open Database"}, "notes_on_the_results": {"notes": ["Optical vibrations at Γ in cm⁻¹, each with the element that has the largest share of its kinetic energy: 341 (×2, 67% O), 709 (64% Be), 709 (×2, 67% Be), 733 (95% O), 749 (×2, 64% Be), 905 (95% Be). In a polar crystal these are the transverse frequencies.", "Each element's frequency in cm⁻¹, if one of its atoms moved in every primitive cell, all in step, with the other atoms held, as a root mean square over sites and directions: Be 657 and O 520. That leaves out the forces between an atom and its own copies, the nearest 2.7 Å away, so an atom that moved alone could be far faster. The root mean square of all the frequencies at Γ, with the three acoustic ones as zero, is 593 cm⁻¹."]}, "run_times": {"this_calculation": ["Our DFT code, r²SCAN+D3 DFPT Γ-point phonons with their ground state (4 atoms, 486 k-points): 6 s on 4 vCPUs (Intel Xeon)."]}}